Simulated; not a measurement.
{"formula": "Ni15GaSb4", "space_group": "P4/mmm", "property": "relaxed structure and formation energy", "method": {"name": "r²SCAN", "program": "dft", "known_error": "On compounds other than oxides and halides in our tests, it missed measured formation enthalpies by 0.06 eV per atom and volumes by 1.6% on average. Its competing phases and elements may have used any of our builds. Put on one zero, their energies agreed within 0.13 meV per atom in nine of ten, but about one magnetic run in fifty ended in another state."}, "notes": ["A learned potential took the relaxation's first steps, and DFT finished it. No distortion of lower symmetry was looked for, except any that an order of spins or orbitals brings, so the crystal may be unstable against one.", "The values with spin–orbit coupling rest on a further run, with no atom moved. All the others leave it out.", "The hull is built from a list of measured and predicted phases of these elements, in the same method. Most of those were relaxed by a learned potential and then loosely by DFT, which in a few left the potential's cell as it was.", "In our tests the cohesive energies of 22 transition metals missed by 0.4 eV per atom on average, and a compound carries its elements' errors in proportion.", "The states at the Fermi level are averaged over about 0.1 eV.", "A label such as Ni1 counts that element's sites, in the structure's order.", "Our list of phases has no other structure of this formula, so none was compared."], "values": {"formation_energy_eV_per_atom": -0.132, "energy_above_hull_meV_per_atom": 26, "cohesive_energy_eV_per_atom": 4.27, "band_gap_eV": 0.0, "states_at_fermi_level_per_eV_per_atom": 0.65, "unenhanced_sommerfeld_coefficient_mJ_per_K2_per_mol_of_atoms": 1.54, "density_g_per_cm3": 9.73, "volume_Å3_per_atom": 12.26, "magnetic_order": "none", "formation_energy_with_spin_orbit_eV_per_atom": -0.129, "band_gap_with_spin_orbit_eV": 0.0, "states_at_fermi_level_with_spin_orbit_per_eV_per_atom": 0.65, "dimensions_of_bonding": 3, "is_polar": false, "nearest_neighbours_Å": {"Ni–Ga": 2.5, "Ni–Ni": 2.5, "Ni–Sb": 2.58}, "neighbours": {"Ni1": "8 Ni at 2.50 Å and 4 Ga at 2.60 Å [cuboctahedron]", "Ni2, Ni3, Ni4 and Ni6": "8 Ni at 2.58 to 2.63 Å and 4 Sb at 2.60 to 2.63 Å [cuboctahedron]", "Ni5": "8 Ni (2 at 2.50, 4 at 2.60 and 2 at 2.63 Å), 2 Ga at 2.50 Å and 2 Sb at 2.58 Å [cuboctahedron]", "Ga": "12 Ni (8 at 2.50 and 4 at 2.60 Å) [cuboctahedron]", "Sb1 and Sb2": "12 Ni at 2.58 to 2.63 Å [cuboctahedron]"}, "shortest_distances_of_other_pairs_Å": {"Ga–Sb": 3.51, "Ga–Ga": 3.67, "Sb–Sb": 3.67}, "lowest_mixture_of_other_formulas": [{"formula": "NiSb", "space_group": "P6_3/mmc", "share_of_atoms": 0.4, "formation_energy_eV_per_atom": -0.255, "structure_is_from": "the Materials Project"}, {"formula": "Ni", "share_of_atoms": 0.4}, {"formula": "Ni3Ga", "space_group": "Pm-3m", "share_of_atoms": 0.2, "formation_energy_eV_per_atom": -0.278, "structure_is_from": "the Materials Project"}], "energy_above_that_mixture_meV_per_atom": 26}, "structure": {"cell": {"a": 3.67, "c": 18.204}, "sites": [["Ni", "1a", 0, 0, 0], ["Ni", "2e", 0, 0.5, 0.5], ["Ni", "2g", 0, 0, 0.1966], ["Ni", "2g", 0, 0, 0.3981], ["Ni", "4i", 0, 0.5, 0.0935], ["Ni", "4i", 0, 0.5, 0.2965], ["Ga", "1c", 0.5, 0.5, 0], ["Sb", "2h", 0.5, 0.5, 0.1929], ["Sb", "2h", 0.5, 0.5, 0.3979]], "relaxed_in": "r²SCAN", "before_relaxation": {"source": "a calculated one from the Alexandria database", "space_group": "P4/mmm", "cell": {"a": 3.714, "c": 18.385}, "sites": [["Ni", "1a", 0, 0, 0], ["Ni", "2e", 0, 0.5, 0.5], ["Ni", "2g", 0, 0, 0.1972], ["Ni", "2g", 0, 0, 0.3985], ["Ni", "4i", 0, 0.5, 0.0938], ["Ni", "4i", 0, 0.5, 0.2969], ["Ga", "1c", 0.5, 0.5, 0], ["Sb", "2h", 0.5, 0.5, 0.1931], ["Sb", "2h", 0.5, 0.5, 0.398]]}}, "notes_on_the_results": {"notes": ["The formation energy is relative to ferromagnetic fcc Ni, α-Ga and rhombohedral Sb.", "The relaxed crystal is itself among the listed phases, one from Alexandria.", "No lower state came from starting with parallel or opposed spins."]}, "run_times": {"relaxation_and_ground_state": ["The learned potential PET-OMat, first guess at the structure, which DFT may not use (20 atoms): 12 s on 4 vCPUs (AMD EPYC).", "r²SCAN single point, 10 runs (20 atoms): from 30 s (128 k-points, light settings) to 88 s (128 k-points, spin-polarised, light settings) on 4 vCPUs (Intel Xeon), summing to 11 min.", "r²SCAN single point, 3 runs (20 atoms): from 27 s (900 k-points) to 33 s (128 k-points, spin-polarised, light settings) on 16 vCPUs (Intel Xeon), summing to 90 s.", "r²SCAN relaxation (20 atoms, 144 k-points, 6 steps): 20 s on 16 vCPUs (Intel Xeon).", "r²SCAN single point with band energies (20 atoms, 256 k-points, bands at 124 k-points): 28 s on 16 vCPUs (Intel Xeon).", "r²SCAN single point with density of states (20 atoms, 98 k-points, 784-point k-mesh for the density of states): 21 s on 16 vCPUs (Intel Xeon).", "r²SCAN+SOC single point with density of states (20 atoms, 98 k-points, 784-point k-mesh for the density of states): 77 s on 16 vCPUs (Intel Xeon).", "Together these used 1.8 vCPU-hours."]}}